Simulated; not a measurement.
{"formula": "Ca3Ag3Al", "space_group": "C2/m", "property": "relaxed structure and formation energy", "method": {"name": "r²SCAN", "program": "dft", "known_error": "On alloys and other crystals with few anions or none in our tests, it missed measured formation enthalpies by 0.05 eV per atom and volumes by 1.5% on average."}, "notes": ["A learned potential took the relaxation's first steps, and DFT finished it. No distortion of lower symmetry was looked for, except any that an order of spins or orbitals brings, so the crystal may be unstable against one.", "The hull is built from a list of measured and predicted phases of these elements, in the same method. Most of those were relaxed by a learned potential and then loosely by DFT, which in a few left the potential's cell as it was.", "In our tests the cohesive energies of 22 transition metals missed by 0.4 eV per atom on average, and a compound carries its elements' errors in proportion.", "The states at the Fermi level are averaged over about 0.1 eV.", "A label such as Ca1 counts that element's sites, in the structure's order.", "The formation energy is relative to fcc Ca, fcc Ag and fcc Al.", "Our list of phases has no other structure of this formula, so none was compared."], "values": {"formation_energy_eV_per_atom": -0.294, "energy_above_hull_meV_per_atom": 33, "cohesive_energy_eV_per_atom": 2.93, "band_gap_eV": 0.0, "states_at_fermi_level_per_eV_per_atom": 0.6, "unenhanced_sommerfeld_coefficient_mJ_per_K2_per_mol_of_atoms": 1.42, "density_g_per_cm3": 4.41, "volume_Å3_per_atom": 25.32, "magnetic_order": "none", "dimensions_of_bonding": 3, "is_polar": false, "nearest_neighbours_Å": {"Ag–Al": 2.59, "Ag–Ag": 2.78, "Ca–Ag": 3.13}, "neighbours": {"Ca1": "6 Ag (2 at 3.13, 2 at 3.19 and 2 at 3.25 Å), 4 Al (2 at 3.23, 1 at 3.35 and 1 at 3.36 Å) and 4 Ca (1 at 3.72, 2 at 3.88 and 1 at 3.92 Å) [1 more Ag at 3.67 Å]", "Ca2": "7 Ag at 3.23 to 3.30 Å and 6 Ca at 3.88 to 3.99 Å", "Ca3": "6 Ag at 3.17 to 3.33 Å, 2 Al at 3.44 Å and 6 Ca (3 at 3.88, 1 at 3.92 and 2 at 3.98 Å)", "Ag1": "3 Al (2 at 2.59 and 1 at 2.70 Å), 1 Ag at 2.87 Å and 5 Ca (1 at 3.17, 2 at 3.19 and 2 at 3.25 Å)", "Ag2": "2 Ag at 2.78 and 2.80 Å (109° apart) and 7 Ca at 3.20 to 3.28 Å", "Ag3": "1 Al at 2.74 Å, 1 Ag at 2.80 Å and 7 Ca at 3.13 to 3.33 Å", "Al": "4 Ag (2 at 2.59, 1 at 2.70 and 1 at 2.74 Å) and 6 Ca at 3.23 to 3.44 Å"}, "shortest_distances_of_other_pairs_Å": {"Al–Al": 3.49}, "lowest_mixture_of_other_formulas": [{"formula": "Ca2Ag2Al", "space_group": "Immm", "share_of_atoms": 0.714, "formation_energy_eV_per_atom": -0.336, "structure_is_from": "Alexandria"}, {"formula": "CaAg", "space_group": "Cmcm", "share_of_atoms": 0.286, "formation_energy_eV_per_atom": -0.306, "structure_is_from": "the Materials Project"}], "energy_above_that_mixture_meV_per_atom": 33}, "structure": {"cell": {"a": 11.355, "b": 4.405, "c": 15.071, "beta": 109.89}, "sites": [["Ca", "4i", 0.0234, 0, 0.3838], ["Ca", "4i", 0.1059, 0, 0.9212], ["Ca", "4i", 0.2454, 0, 0.2336], ["Ag", "4i", 0.3662, 0, 0.4567], ["Ag", "4i", 0.3914, 0, 0.9213], ["Ag", "4i", 0.4578, 0, 0.7582], ["Al", "4i", 0.2594, 0, 0.5921]], "relaxed_in": "r²SCAN", "before_relaxation": {"source": "a calculated one from the Alexandria database", "space_group": "C2/m", "cell": {"a": 11.466, "b": 4.389, "c": 15.194, "beta": 109.86}, "sites": [["Ca", "4i", 0.0217, 0, 0.3834], ["Ca", "4i", 0.1051, 0, 0.9211], ["Ca", "4i", 0.2449, 0, 0.2326], ["Ag", "4i", 0.3658, 0, 0.4563], ["Ag", "4i", 0.3883, 0, 0.9217], ["Ag", "4i", 0.4611, 0, 0.7596], ["Al", "4i", 0.2618, 0, 0.5945]]}}, "notes_on_the_results": {"notes": ["The relaxed crystal is itself among the listed phases, one from Alexandria.", "No lower state came from starting with parallel or opposed spins."]}, "run_times": {"relaxation_and_ground_state": ["The learned potential PET-MAD, first guess at the structure, which DFT may not use (14 atoms): 18 s on 4 vCPUs (AMD EPYC).", "r²SCAN single point, 2 runs (14 atoms): 25 s (108 k-points, light settings) and 43 s (36 k-points, spin-polarised) on 4 vCPUs (AMD EPYC).", "r²SCAN single point, 11 runs: from 10 s (14 atoms, 120 k-points, light settings) to 3.0 min (14 atoms, 108 k-points, spin-polarised, light settings) on 16 vCPUs (AMD EPYC), summing to 11 min.", "r²SCAN relaxation (14 atoms, 120 k-points, 6 steps): 59 s on 16 vCPUs (Intel Xeon).", "r²SCAN single point with band energies (14 atoms, 144 k-points, bands at 215 k-points): 62 s on 16 vCPUs (AMD EPYC).", "Together these used 3.6 vCPU-hours."]}}